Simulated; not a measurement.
{"material": "amorphous Ta₀.₈Si₀.₂O₂.₄ on Ga₂AsSb", "family": "amorphous insulators on silicon, germanium and other cubic channels", "design": {"channel": "Ga2AsSb", "host": "Ta", "guest": "Si", "share": 0.2, "nitrogen": 0}, "what": "one cell of amorphous Ta₀.₈Si₀.₂O₂.₄", "formula": "Ta24O72Si6", "method": "Quenched from the melt with the learned potential PET-MAD, which also gave the vibrations, and relaxed with its cell in r²SCAN (our DFT code). The gap with vibrations is from one snapshot, so its difference from the gap at rest is noisy. A gap is at Γ. It passes over one filled level for every 20 anions, and up to as many empty ones that are spread over fewer than ten atoms. The optical permittivity is from r²SCAN in VASP.", "check_against_measurements": {"summary": "This method failed its check, against internal photoemission from one group on 12 channels and photoemission from seven groups on silicon. Between channels, a change in the insulator's conduction edge over the channel's valence edge was 0.68 eV off (root mean square), where 0.5 was allowed and predicting no change gives 0.70. A change of insulator was 0.69 eV off for electrons, against 0.64, and 0.87 for holes, against 0.92. Without silica, both were about twice as far off as predicting no change. Against internal photoemission, the conduction edges of insulators other than silica lay 0.5 eV too low on silicon, on average, and 0.5 eV too high on germanium. Barriers for holes were 0.7 eV too high on average, and Al₂O₃'s and HfO₂'s on silicon 0.9 to 2.3 eV too high. Nine of the alloy channels weren't compared, SiGe among them. The channel's gap, which the barrier for electrons subtracts, is unchecked, as are the density, the permittivity and the bonds.", "properties": {}}, "caveats": ["By our own rule, a cell is partly crystallised if its cations' strongest Bragg peak is over half a perfect crystal's. Glassy ones have 0.15 to 0.4 of it, and some lie between.", "The hybrid's gaps of these glasses can miss those of real films by about 2 eV either way. Silica's is 9.9 eV against a measured 8.9 (Afanas'ev and Stesmans, 2000)."], "quench_ps": 13.8, "partly_crystallised": false, "density_g_cm3": 6.112, "optical_permittivity_zz": 3.621, "gap_ev": {"r2scan": 4.076, "hse06": 5.176, "dielectric_dependent_pbe0": 6.199, "dielectric_dependent_pbe0_with_vibrations": 5.858}, "cations": {"Si": {"anions_around": 4.0, "median_bond_angstrom": 1.622}, "Ta": {"anions_around": 5.458, "median_bond_angstrom": 1.949}}, "largest_force_left_ev_angstrom": 0.028, "structure_from_learned_potential": {"lattice_angstrom": [[11.532, 0.0, 0.0], [0.0, 11.532, 0.0], [0.0, 0.0, 11.532]], "sites_fractional": [["O", 0.5256, 0.3915, 0.1857], ["O", 0.1482, 0.4767, 0.094], ["O", 0.6008, 0.8425, 0.7869], ["O", 0.5976, 0.0235, 0.0451], ["Ta", 0.4572, 0.2388, 0.7924], ["O", 0.6909, 0.2501, 0.3462], ["O", 0.6481, 0.8465, 0.5608], ["O", 0.7872, 0.0428, 0.4724], ["O", 0.7626, 0.6582, 0.0348], ["Ta", 0.461, 0.4461, 0.3423], ["Si", 0.9231, 0.6262, 0.5883], ["Ta", 0.9204, 0.0614, 0.3855], ["O", 0.388, 0.7563, 0.8655], ["O", 0.7924, 0.6759, 0.5921], ["Si", 0.3204, 0.7924, 0.9869], ["O", 0.9672, 0.616, 0.9043], ["O", 0.5502, 0.0467, 0.4674], ["Ta", 0.6147, 0.3342, 0.0649], ["O", 0.4578, 0.4124, 0.7583], ["O", 0.3026, 0.4516, 0.2861], ["O", 0.6711, 0.4515, 0.9684], ["O", 0.0419, 0.7861, 0.2646], ["O", 0.0809, 0.3449, 0.8686], ["O", 0.4573, 0.1094, 0.2143], ["Ta", 0.6722, 0.9172, 0.4164], ["O", 0.4975, 0.2522, 0.9837], ["Ta", 0.0846, 0.7388, 0.8239], ["Ta", 0.9719, 0.3551, 0.5061], ["O", 0.3753, 0.919, 0.0237], ["O", 0.7643, 0.4142, 0.1982], ["O", 0.7635, 0.8712, 0.1238], ["O", 0.5539, 0.6511, 0.6837], ["O", 0.5541, 0.8389, 0.3321], ["O", 0.6225, 0.2449, 0.7842], ["Ta", 0.7497, 0.0377, 0.1193], ["Si", 0.2395, 0.7891, 0.579], ["O", 0.943, 0.5704, 0.2235], ["Si", 0.7066, 0.7426, 0.1309], ["Ta", 0.5566, 0.1514, 0.3453], ["Ta", 0.1582, 0.8578, 0.3577], ["O", 0.4622, 0.6127, 0.303], ["O", 0.9916, 0.35, 0.2046], ["Ta", 0.0774, 0.486, 0.9475], ["O", 0.7564, 0.6624, 0.8079], ["O", 0.8188, 0.8502, 0.3692], ["Ta", 0.9018, 0.7095, 0.3111], ["Ta", 0.4418, 0.0686, 0.0203], ["Ta", 0.8022, 0.5543, 0.9164], ["Ta", 0.9122, 0.017, 0.8366], ["O", 0.8826, 0.0645, 0.2274], ["O", 0.186, 0.8044, 0.7081], ["O", 0.2967, 0.1304, 0.0811], ["O", 0.8352, 0.1545, 0.7815], ["O", 0.7485, 0.6815, 0.2506], ["O", 0.3499, 0.7123, 0.0969], ["O", 0.3608, 0.7228, 0.6015], ["O", 0.2895, 0.2659, 0.8093], ["O", 0.0558, 0.0989, 0.8187], ["O", 0.8326, 0.4178, 0.8114], ["O", 0.9857, 0.2029, 0.422], ["O", 0.9473, 0.4901, 0.6014], ["O", 0.1826, 0.9967, 0.2546], ["Ta", 0.3488, 0.0579, 0.5691], ["Si", 0.7314, 0.3855, 0.3377], ["O", 0.2217, 0.1125, 0.6476], ["Ta", 0.5291, 0.4943, 0.6413], ["O", 0.6639, 0.034, 0.273], ["O", 0.4644, 0.2835, 0.3805], ["O", 0.4389, 0.4789, 0.5081], ["O", 0.1865, 0.7924, 0.9502], ["O", 0.2574, 0.916, 0.5128], ["O", 0.038, 0.9564, 0.4276], ["O", 0.0895, 0.4286, 0.403], ["O", 0.3329, 0.1036, 0.4099], ["O", 0.5691, 0.751, 0.1172], ["O", 0.8522, 0.0341, 0.9834], ["O", 0.9974, 0.6929, 0.6851], ["O", 0.1612, 0.7355, 0.4751], ["O", 0.0839, 0.3009, 0.6274], ["O", 0.8463, 0.2766, 0.5877], ["Ta", 0.7299, 0.7896, 0.6985], ["Ta", 0.7685, 0.2979, 0.7265], ["O", 0.4406, 0.1813, 0.6413], ["O", 0.7124, 0.2086, 0.0974], ["O", 0.9923, 0.8679, 0.8619], ["O", 0.9495, 0.653, 0.4507], ["Ta", 0.4568, 0.7904, 0.7254], ["O", 0.6277, 0.4668, 0.3786], ["Ta", 0.4458, 0.75, 0.2321], ["Ta", 0.1466, 0.4037, 0.2537], ["O", 0.4324, 0.0858, 0.8601], ["Si", 0.9002, 0.4476, 0.168], ["O", 0.6653, 0.4144, 0.6348], ["O", 0.8257, 0.9155, 0.7284], ["O", 0.191, 0.2491, 0.2604], ["O", 0.9117, 0.4564, 0.0268], ["Ta", 0.283, 0.1182, 0.246], ["O", 0.4168, 0.9382, 0.6668], ["O", 0.852, 0.4097, 0.4008], ["O", 0.1692, 0.5823, 0.8579], ["Ta", 0.1419, 0.2264, 0.7568], ["O", 0.3092, 0.8188, 0.2986]]}, "structure_after_r2scan": {"lattice_angstrom": [[11.665, -0.078, -0.115], [-0.078, 11.413, -0.045], [-0.115, -0.045, 11.558]], "sites_fractional": [["O", 0.5269, 0.3908, 0.1851], ["O", 0.1459, 0.4719, 0.0988], ["O", 0.6004, 0.8516, 0.7759], ["O", 0.596, 0.0279, 0.0435], ["Ta", 0.4577, 0.2394, 0.7932], ["O", 0.6928, 0.2532, 0.3453], ["O", 0.6633, 0.8394, 0.549], ["O", 0.7923, 0.0456, 0.471], ["O", 0.7683, 0.6537, 0.0465], ["Ta", 0.4625, 0.4438, 0.3408], ["Si", 0.9164, 0.6255, 0.5926], ["Ta", 0.921, 0.0544, 0.3798], ["O", 0.3907, 0.7608, 0.8692], ["O", 0.7827, 0.6564, 0.6031], ["Si", 0.3204, 0.7951, 0.9874], ["O", 0.9668, 0.6179, 0.9079], ["O", 0.5637, 0.0445, 0.4638], ["Ta", 0.6181, 0.3391, 0.0661], ["O", 0.461, 0.4134, 0.7572], ["O", 0.3036, 0.4404, 0.2868], ["O", 0.6722, 0.4541, 0.9674], ["O", 0.0456, 0.7824, 0.2666], ["O", 0.0823, 0.3443, 0.8701], ["O", 0.458, 0.1013, 0.2162], ["Ta", 0.6784, 0.9194, 0.4108], ["O", 0.5014, 0.2566, 0.9799], ["Ta", 0.0817, 0.7395, 0.8268], ["Ta", 0.9715, 0.3535, 0.505], ["O", 0.3751, 0.9221, 0.0297], ["O", 0.7633, 0.4166, 0.1975], ["O", 0.7569, 0.8719, 0.1198], ["O", 0.5553, 0.6561, 0.684], ["O", 0.558, 0.8413, 0.3249], ["O", 0.6209, 0.2413, 0.7768], ["Ta", 0.7502, 0.04, 0.1148], ["Si", 0.2357, 0.7803, 0.5805], ["O", 0.9379, 0.5733, 0.227], ["Si", 0.7041, 0.7405, 0.1343], ["Ta", 0.5625, 0.1497, 0.3432], ["Ta", 0.1639, 0.8549, 0.3585], ["O", 0.4602, 0.6107, 0.3007], ["O", 0.9883, 0.3499, 0.2088], ["Ta", 0.0752, 0.4846, 0.9527], ["O", 0.7523, 0.6708, 0.8201], ["O", 0.8326, 0.8687, 0.3574], ["Ta", 0.9025, 0.7144, 0.3129], ["Ta", 0.4422, 0.0733, 0.0219], ["Ta", 0.8036, 0.5575, 0.9201], ["Ta", 0.9111, 0.0172, 0.8354], ["O", 0.8826, 0.0687, 0.222], ["O", 0.1823, 0.7967, 0.708], ["O", 0.3022, 0.142, 0.0827], ["O", 0.836, 0.1573, 0.7801], ["O", 0.7463, 0.69, 0.2595], ["O", 0.3472, 0.7113, 0.0951], ["O", 0.3575, 0.7176, 0.606], ["O", 0.2904, 0.2656, 0.8057], ["O", 0.0548, 0.0991, 0.818], ["O", 0.8291, 0.4223, 0.8103], ["O", 0.9803, 0.201, 0.4225], ["O", 0.9554, 0.4923, 0.5993], ["O", 0.1935, 0.9871, 0.2442], ["Ta", 0.3403, 0.0578, 0.5713], ["Si", 0.7323, 0.3901, 0.3376], ["O", 0.2152, 0.1117, 0.6456], ["Ta", 0.5296, 0.496, 0.6405], ["O", 0.6678, 0.0375, 0.2677], ["O", 0.4666, 0.279, 0.3762], ["O", 0.441, 0.476, 0.5055], ["O", 0.1883, 0.799, 0.9487], ["O", 0.2541, 0.909, 0.5159], ["O", 0.0493, 0.9616, 0.4192], ["O", 0.0916, 0.4251, 0.4052], ["O", 0.334, 0.0977, 0.4113], ["O", 0.5682, 0.7396, 0.116], ["O", 0.8491, 0.0345, 0.9797], ["O", 0.9861, 0.699, 0.6903], ["O", 0.1601, 0.7268, 0.4731], ["O", 0.0806, 0.2996, 0.6286], ["O", 0.8428, 0.2813, 0.5861], ["Ta", 0.7263, 0.7855, 0.6973], ["Ta", 0.7666, 0.2985, 0.7238], ["O", 0.4358, 0.1803, 0.6412], ["O", 0.7137, 0.2116, 0.0936], ["O", 0.9932, 0.8709, 0.865], ["O", 0.9385, 0.6669, 0.4584], ["Ta", 0.4538, 0.7926, 0.7274], ["O", 0.6284, 0.469, 0.3776], ["Ta", 0.4459, 0.7493, 0.2299], ["Ta", 0.146, 0.3957, 0.2577], ["O", 0.4302, 0.0853, 0.861], ["Si", 0.8995, 0.448, 0.1701], ["O", 0.6622, 0.4158, 0.6343], ["O", 0.8249, 0.9127, 0.7273], ["O", 0.1828, 0.238, 0.2652], ["O", 0.9123, 0.4558, 0.029], ["Ta", 0.2858, 0.1157, 0.2451], ["O", 0.4131, 0.9391, 0.667], ["O", 0.8534, 0.4148, 0.4003], ["O", 0.1645, 0.5845, 0.8649], ["Ta", 0.1409, 0.2269, 0.7573], ["O", 0.3134, 0.8124, 0.3039]]}, "run_times": ["r²SCAN and HSE06 on the channel's crystal in our DFT code (8 atoms): 91 s on 16 vCPUs (AMD EPYC).", "melt, quench and vibrations of the glass with PET-MAD, 6 runs (102 atoms): 1,055 to 2,287 s each on 4 vCPUs (AMD EPYC, Intel Xeon).", "r²SCAN relaxation of the glass in our DFT code, 6 runs (102 atoms): 179 to 364 s each on 16 vCPUs (AMD EPYC, Intel Xeon).", "levels of the glass in our DFT code, once with HSE06 and twice with dielectric-dependent PBE0, 6 runs (102 atoms): 189 to 661 s each on 16 vCPUs (AMD EPYC, Intel Xeon).", "melt and quench of the insulator on the channel with PET-MAD, 10 runs (236 atoms): 556 to 1,255 s each on 16 vCPUs (AMD EPYC, Intel Xeon).", "r²SCAN relaxation of the stack in our DFT code, 10 runs (236 atoms): 206 to 521 s each on 16 vCPUs (AMD EPYC, Intel Xeon)."]}